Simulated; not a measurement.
{"film": "amorphous InGaZnO₄ (cooled at 3 K/ps)", "defect": "two H in an oxygen vacancy", "method": "Plane-wave PAW DFT in VASP 6.6.1, with the potentials In_d, Ga_d_GW, Zn, O and H, at 450 eV, in a periodic amorphous cell of about 72 metal atoms, made self-consistent at the one k-point (¼, ¼, ¼). Each run begins with a rough one in PBEsol, which in a charged cell gives a BRMIX warning, as it starts from neutral atoms. Every run is a single point at a structure that r²SCAN relaxed in our DFT code, in a cell that a learned potential had quenched. A defect's structure is a minimum from a search about one site. It needn't be the lowest there, nor its charge the stable one. The cell has one defect for about 100 O, and a uniform background cancels any charge. Its O are matched to the perfect film's by the least movement, which also names any vacant site, and a distance from the defect is from the nearest of that site and its H. r²SCAN and LAK are meta-GGAs, and HSE06 is a screened hybrid. A shift is a core electron's binding energy, as XPS sees it, less its element's mean in the perfect cell. An initial-state shift has no hole, and is that of the depth of r²SCAN's 1s level, for the metals too. A shift with the hole comes from the cost in total energy of taking an electron from one atom's O 1s, In 3d, Ga 2p or Zn 2p shell and out of the cell, while the valence electrons relax, without spin, and the atoms and the other core electrons are held. That cost less the 1s level's depth is set against its mean over eight O, or two atoms of that metal, drawn at random from the perfect cell, and the difference is added to the initial-state shift. A defect's cell is aligned with the perfect one on the levels of the half of the atoms that lie furthest from the defect. The atoms described are any hydroxyl's O, the nearest metal to any H on metal and, where electrons are trapped, the nearby metal or pair of metals whose spheres gain most s electrons in r²SCAN. Beside an H, those must also match the metals that hold the electrons in our DFT code. If that leaves no O or no metal, the most changed one is added, which is that within 4 Å whose 1s level the defect moves most, up or down. In, Ga and Zn count as bonded to O within 2.65, 2.35 and 2.5 Å, and to H within 2.45, 2.2 and 2.25, and H to O within 1.3.", "film's_making": "The film is modelled by 8 cubic, periodic and stoichiometric cells of 168 atoms, with no surface and no hydrogen of their own. A learned potential cooled each from a melt, at 3 K/ps from 1,900 to 700 K, at no pressure. r²SCAN relaxed the cells to zero pressure, though a cube keeps a shear stress of about 1 GPa, and aged them: it put a vacancy (neutral, and +2) or a proton at each O, or a hydride beside each metal atom, relaxed, undid that and relaxed again, and kept any form that was over 0.04 eV lower with no O–O or metal–metal bond. A wider search can still find lower ones. A sputtered or ALD film isn't made so, and its structure may differ.", "known_errors": "An initial-state shift can have the wrong sign beside a defect: in our first 450 or so defects, r²SCAN's hole added 0.4 to 1.0 eV at a hydroxyl, and took 0.3 to 1.0 eV from a metal with trapped electrons, 0.2 ± 0.1 from a hydride's metal and 0.1 ± 0.2 from an O beside a vacancy. Beside a charged defect that was alone, with no free carriers, the shifts would be roughly 0.2 eV higher for each positive charge and lower for each negative one, which can be 100% of them, and that isn't added. The few drawn atoms leave the zero of the shifts with a hole unsure by about 0.04 eV, or 8% of a shift of 0.5 eV. In five defects' cells, a cutoff of 600 eV or four k-points moved r²SCAN's shifts by at most 0.01 eV, or 2% of their mean size. Between gases, such shifts were within about 5% of those of PySCF with all electrons, though each metal had only two or three gases. No larger cell was tried, and no second code has repeated a film.", "lab_check": "Against hydroxyls' measured O 1s shifts in eight crystalline hydroxides and oxyhydroxides, r²SCAN's were 14% (0.16 eV) off on average, mostly too small, which passes our bar of 25%. LAK's and HSE06's were 12% off. In amorphous InGaZnO₄, ZnGa₂O₄ and ZnAl₂O₄, seven separations of O 1s from a metal's line, less the same in that metal's own oxide, were 92% (0.23 eV) off in r²SCAN, which misses that bar, though the sources themselves scatter by 0.1 to 0.3 eV. The shifts of metal–metal bonds in GaSe and InSe had the right sign and were 33% too small, but are too few for a test. No shift at a vacancy or a hydride was checked.", "series": "XPS shifts: pairs of H in oxygen vacancies in amorphous InGaZnO₄ (cooled at 3 K/ps)", "cell": {"name": "cell 7, site 114", "atoms_with_no_defect": "In24 Ga24 Zn24 O96", "side_Å": 12.9, "film's_density_g/cm³": 5.88}, "charge": "0", "hydrogen_is": "two H on metals", "metals_about_the_vacant_site_in_the_perfect_film": "In3Zn", "atoms_within_4_Å_of_the_defect_or_described_below,_by_their_numbers_in_this_cell,_xyz_in_Å": "the vacant site: -0.60 -0.27 -0.43; H 167: 0.00 0.00 0.00; H 168: -1.65 -0.79 -1.47; Zn 51: -1.31 -2.06 -0.46; In 19: -1.12 0.48 1.54; In 4: 1.32 -0.65 -1.40; In 16: -1.51 1.31 -1.79; Ga 36: 1.80 0.84 1.17; O 101: -2.42 1.33 0.13; O 135: 0.61 -2.50 -0.21; O 132: 0.75 -0.55 2.38; O 82: 2.00 1.44 -0.66; O 154: 0.35 2.04 1.50; O 153: 0.20 0.49 -2.79; O 115: -4.24 -1.17 -0.87; O 126: -1.95 -1.60 1.53; O 130: 2.57 -0.85 0.57; O 124: -2.39 -3.45 -1.23; Ga 31: -3.75 -2.54 -2.03; O 104: -3.21 1.11 -3.09; Ga 43: 1.46 -2.15 1.49; O 106: -3.60 -1.92 -3.76; Zn 57: -3.83 -1.47 0.97; Zn 55: -2.85 -0.06 -4.60; In 10: -4.78 0.63 -1.76; O 163: 1.27 -2.41 -2.72; Ga 45: 0.22 0.05 -4.60; O 119: -0.62 3.25 -1.77; Zn 62: 1.30 2.96 -2.06", "atoms": [{"line": "O 1s of atom 101", "is": "the most changed O within 4 Å", "neighbours_(and_how_many_O_each_metal_has)": "Ga at 1.87 Å (5 O), In at 2.10 Å (5 O), In at 2.12 Å (4 O)", "from_the_defect_Å": 2.5, "in_the_perfect_film": "Ga at 1.83 Å (5 O), In at 2.10 Å (6 O), In at 2.15 Å (5 O)", "moved_from_there_Å": 0.2, "initial-state_shift_in_r²SCAN_eV": -0.04, "of_which_the_change_from_the_perfect_film_eV": 0.57, "shift_with_the_hole_eV": {"r²SCAN": -0.21, "LAK": -0.18, "HSE06": -0.21}}, {"line": "In 3d of atom 19", "is": "the nearest metal to an H on metal", "neighbours": "O at 2.05, 2.10, 2.14, 2.25 and 2.29 Å; H at 1.97 Å; nearest metal Ga at 2.96 Å", "from_the_defect_Å": 1.97, "in_the_perfect_film": "O at 2.07, 2.10, 2.14, 2.17, 2.27 and 2.30 Å; nearest metal Ga at 3.03 Å", "moved_from_there_Å": 0.08, "initial-state_shift_in_r²SCAN_eV": -0.18, "of_which_the_change_from_the_perfect_film_eV": 0.32, "shift_with_the_hole_eV": {"r²SCAN": -0.33, "LAK": -0.31, "HSE06": -0.32}}, {"line": "Zn 2p of atom 51", "is": "the nearest metal to an H on metal", "neighbours": "O at 1.92, 1.99 and 2.14 Å; H at 1.66 Å; nearest metal Ga at 2.94 Å", "from_the_defect_Å": 1.66, "in_the_perfect_film": "O at 1.90, 1.98, 2.00 and 2.08 Å; nearest metal Zn at 2.95 Å", "moved_from_there_Å": 0.27, "initial-state_shift_in_r²SCAN_eV": 0.5, "of_which_the_change_from_the_perfect_film_eV": 0.48, "shift_with_the_hole_eV": {"r²SCAN": 0.19, "LAK": 0.18, "HSE06": 0.15}}], "other_atoms_within_4_Å": {"columns": "the atom (and its neighbours), its distance from the defect in Å, its initial-state shift in r²SCAN, and the change in that from the perfect film, in eV", "rows": ["In 4 (6 O and 1 H, was 7 O) 2.03 0.06 0.33", "In 16 (4 O and 1 H, was 5 O) 2.13 0.38 0.40", "Ga 36 (5 O) 2.31 0.07 0.06", "O 135 (InGa2Zn) 2.54 0.42 0.36", "O 132 (InGa3) 2.55 0.31 0.01", "O 82 (In2GaZn) 2.55 -0.38 -0.04", "O 154 (InGa2) 2.55 -0.38 0.02", "O 153 (In2Ga) 2.60 -0.04 0.41", "O 115 (InGaZn) 2.68 -0.15 -0.01", "O 126 (InGaZn2) 2.73 0.73 0.29", "O 130 (InGa2Zn) 2.76 -0.09 0.16", "O 124 (GaZn2) 2.77 -0.32 -0.02", "Ga 31 (4 O) 2.79 -0.25 0.19", "O 104 (In3Zn) 2.94 0.38 0.10", "Ga 43 (5 O) 3.00 0.14 0.16", "O 106 (GaZn3) 3.21 0.12 0.11", "Zn 57 (4 O) 3.34 0.18 0.00", "Zn 55 (4 O) 3.43 0.22 -0.06", "In 10 (5 O) 3.44 -0.04 0.00", "O 163 (InGa3) 3.57 -0.21 0.03", "Ga 45 (4 O) 3.74 -0.12 0.21", "O 119 (InZn3) 3.75 0.03 0.09", "Zn 62 (5 O) 3.83 -0.10 0.02"]}, "initial-state_shifts_in_r²SCAN_of_the_cell's_95_O": {"mean_change_from_the_perfect_film_of_the_14_within_4_Å_eV": 0.15, "greatest_eV": {"here": 0.88, "at_the_same_sites_in_the_perfect_film": 0.86}, "number_over_+0.8_eV": {"here": 2, "at_the_same_sites_in_the_perfect_film": 2}}, "mean_seconds_for_one_hole_on_16_vCPUs,_with_the_last_two_starting_from_r²SCAN's_orbitals": {"the start in PBEsol": 239, "r²SCAN": 451, "LAK": 469, "HSE06": 2702}, "run_times": ["r²SCAN ground state, with core levels and field gradients, in VASP, 2 runs (168 to 169 atoms): 655 to 1,044 s each on 16 vCPUs (AMD EPYC, Intel Xeon).", "single points with a core hole in r²SCAN, then LAK, then HSE06, in VASP, 3 runs (169 atoms): 3,618 to 4,036 s each on 16 vCPUs (AMD EPYC, Intel Xeon).", "LAK ground state, with core levels and field gradients, in VASP (169 atoms): 995 s on 16 vCPUs (AMD EPYC).", "HSE06 ground state, with core levels and field gradients, in VASP (169 atoms): 2,879 s on 16 vCPUs (Intel Xeon)."]}